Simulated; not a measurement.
{"formula": "BaMg2Sb2", "space_group": "P-3m1", "property": "point defect", "of": {"defect": "interstitial Mg"}, "method": {"name": "HSE06 supercell at one k-point, with the atoms held where r²SCAN+rVV10 left them after a search in PBEsol, and corrected for its size", "program": "VASP 6.6.1, with our DFT code for the band gap and the permittivities, and pydefect 0.10.1 for the correction"}, "notes": ["Charges from +2 to 0 were calculated, in a supercell of 50 atoms whose images lie 11.6 Å apart. There, at one mean-value k-point, away from Γ, VASP relaxed six defect structures with PBEsol, and then, with r²SCAN+rVV10, the best at each charge that the defect held. A relaxation stops, often at its first step in the second functional, once it is predicted to gain under 4 meV more in the first or 8 meV in the second, and that gain is counted. One that runs out of steps may have up to 50 meV left. The size correction (after Kumagai and Oba) uses a static permittivity of 13.7 to 15.5 by axis.", "Only its likeliest places were calculated, so a lower one may have been missed. Only the nearest neighbours are listed, so longer bonds may be left out.", "The remaining notes are on the crystal's structure and ground state.", "Without spin–orbit coupling, a narrow gap in r²SCAN+rVV10 of a compound of Sb, Te, Hg or Tl can be too wide as well as too narrow.", "With spin–orbit coupling a gap in r²SCAN+rVV10 is usually too narrow, so it needn't be nearer the real one than the gap without."], "caution": "Some of these results are doubtful; see the notes after them.", "values": {"host_band_gap_eV": 1.36, "stable_charges": [2, 1, 0], "further_charges_may_be_stable": true, "transition_levels": [{"charges": "+2/+1", "above_valence_band_eV": null, "below_conduction_band_eV": null}, {"charges": "+1/0", "above_valence_band_eV": null, "below_conduction_band_eV": null}]}, "structure": {"cell": {"a": 4.773, "c": 8.145}, "sites": [["Ba", "1a", 0, 0, 0], ["Mg", "2d", "1/3", "2/3", 0.3764], ["Sb", "2d", "1/3", "2/3", 0.7316]], "relaxed_in": "r²SCAN+rVV10", "starting_structure": "a measured one from the Crystallography Open Database"}, "ground_state": {"method": "r²SCAN+rVV10", "program": "our DFT code", "energy_above_hull_meV_per_atom": 0, "magnetic_order": "none"}, "notes_on_the_results": {"notes": ["VASP then ran HSE06 on two of the defect's structures and on the perfect cell, with the atoms held. Those are the states that were stable in r²SCAN or might become so, and the hybrid hasn't tested any other charge. The valence-band top is the perfect cell's highest level, moved by r²SCAN's step from its k-point to the true top, and the gap of 1.4 eV is HSE06's by our DFT code. These values leave out spin–orbit coupling, which narrows the ground state's gap by 0.21 eV.", "A carrier is widely spread in the hybrid. In so small a cell its exchange with itself and the size correction then make its level too deep, so that isn't settled.", "As the Fermi level rises through the gap, the defect's charge goes from +2 to +1, then 0. (+2/+1) isn't settled, and came out 0.92 eV above the valence-band top and 0.45 eV below the conduction-band bottom. (+1/0) isn't settled: at a charge of 0, a further electron may well be held like the one before it, but this method can't show by how much. It isn't known whether the defect can turn negative.", "Counting from the valence-band top, the study from r²SCAN+rVV10's energies, in the same gap, has (+2/+1) shallow, about 0.091 eV from the conduction-band bottom by a hydrogen-like model; (+1/0) shallow, about 0.023 eV from the conduction-band bottom by a hydrogen-like model.", "At a charge of +2, it has 6 Mg at 3.12 Å, 6 Sb at 3.19 to 3.25 Å and 2 Ba at 4.10 to 4.14 Å. At a charge of +1, with one unpaired electron, it has 6 Mg at 3.11 Å, 6 Sb at 3.23 to 3.26 Å and 2 Ba at 4.09 Å.", "At a charge of +1 a carrier has a wide orbital, which in so small a cell gains up to 0.08 eV too much by exchange with itself, so it may be bound that much less.", "The remaining notes are on the crystal's structure and ground state.", "Learned potentials relaxed some other structures of this formula and put them higher, and DFT didn't calculate them, so one may still be lower."], "on_the_method": {"known_error": "This sort of defect wasn't checked systematically, but donors' levels deeper than 0.1 eV were 0.3 eV from measured ones on average, and anion vacancies' 0.5 eV."}}, "run_times": {"this_property": ["Our DFT code, r²SCAN single point, 2 runs (5 atoms): 6 s (75 k-points) and 9 s (288 k-points) on 4 vCPUs.", "Our DFT code, r²SCAN single point with band energies, 3 runs (5 atoms, 75 k-points): from 7 s (bands at 18 k-points) to 12 s (bands at 68 k-points) on 4 vCPUs (AMD EPYC), summing to 30 s.", "Our DFT code, HSE06 single point with band energies (5 atoms, 144 k-points, bands at 2 k-points): 50 s on 16 vCPUs (AMD EPYC).", "Our DFT code, r²SCAN single point with band energies (5 atoms, 144 k-points, bands at 4 k-points): 7 s on 4 vCPUs (AMD EPYC).", "Our DFT code, r²SCAN DFPT Γ-point phonons, permittivity and Born charges with their ground state (5 atoms, 144 k-points, 405-point k-mesh for the density and further k-points of its own for the field's response): 33 s on 16 vCPUs (AMD EPYC).", "pydefect, finite-size charge corrections, 7 runs: 2 to 3 s each on 4 vCPUs, summing to 15 s.", "Its runs, timed or not, include those on the perfect crystal, and the semilocal search for the defect's structures."]}}